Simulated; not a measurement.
{"material": "amorphous SiO₂/largely crystalline HfO₂ with an oxide layer of 50% Al and 50% Lu", "family": "dipole layers between amorphous silica and largely crystalline hafnia", "design": {"dopant": "Al", "codopant": "Lu", "share": 50}, "added_cations_1e14_per_cm2": {"Al": 3.63, "Lu": 3.63}, "method": "Learned potentials made this structure. NEP89 quenched the two films, and PET-MAD relaxed them, and then, with every mass set to 25 u, melted the middle of the stack at 5000 K, held it at 3200 K for 4.5 ps, cooled it to 1400 K in 9 ps and then to 100 K, and relaxed it. r²SCAN at 500 eV (PAW, Γ point, dipole correction) then relaxed it for up to 12 steps, towards 0.12 eV/Å. Atoms tagged 0 stayed where the potentials put them, and those tagged 2 moved as one body. The undoped stacks' and crystalline oxides' values were calculated beforehand in the DFT code, with the same PAW files. A threshold shift is the vacuum step of a blank, which is the same stack with a layer of HfO₂, less this stack's.", "check_against_measurements": "This method missed its check: for six elements, differences between mean shifts were 0.32 V off, where 0.25 was allowed and predicting no change gives 0.44. That supports a large change's direction, and not its size. The other quantities are unchecked. Measured with Al alone, in other stacks: +40 mV for each 10¹⁴/cm² (Suarez-Segovia et al., IEEE Electron Device Letters), and +0.12 V for 0.56 nm of its oxide (Zheng et al., IEEE Transactions on Electron Devices, 2022). No measured shift was compared for Lu.", "limits": "There is no silicon channel, gate metal or fixed charge, and the layer was put at the interface by hand. The potentials have no explicit long-range electrostatics. PET-MAD's energies favour large dipoles more than r²SCAN's do, so it probably exaggerates differences between layers. The slab's free faces can set its gap. The melt's height is fixed by an assumed volume for each oxide, which the added thickness mostly repeats.", "note": "This is one small glass. Its step scatters from glass to glass by 0.6 to 1.2 V, depending on the layer, so only the mean of many is a prediction. A state's shares are as the DFT code divides it among the atoms, and another division would give other shares.", "zero_of_the_shifts": "The blank only adds HfO₂ to HfO₂, which should shift nothing, yet its vacuum step lies 0.26 ± 0.05 V from that of the stack with no layer, for an unknown cause. So the zero of these shifts is unsure by about that much, and those from the blank were mostly more negative than the measured ones. This layer's mean shift is negative from the blank and positive from the stack with no layer, so the calculation doesn't show which way it moves a threshold.", "threshold_shift_of_all_cells_V": {"mean": -0.135, "standard_error": 0.084, "cells": 128, "mean_from_the_stack_with_no_layer": 0.13}, "r2SCAN": {"vacuum_step_hafnia_less_silica_eV": -1.654, "slab_gap_eV": 3.949, "highest_filled_state_shares": {"Si": 0.02, "O": 0.93, "Hf": 0.01, "Al": 0.0, "Lu": 0.04}, "lowest_empty_state_shares": {"Si": 0.0, "O": 0.39, "Hf": 0.6, "Al": 0.0, "Lu": 0.0}, "threshold_shift_V": 0.146, "largest_force_left_eV_per_angstrom": 0.118, "dopants": {"Al": {"effective_coordination_number": 3.93, "oxygen_bond_angstrom": 1.767, "share_of_its_oxygens_on_Si": 0.33, "share_of_its_oxygens_on_Hf": 0.53}, "Lu": {"effective_coordination_number": 5.52, "oxygen_bond_angstrom": 2.232, "share_of_its_oxygens_on_Si": 0.35, "share_of_its_oxygens_on_Hf": 0.53}}, "Si_O_Si_bridges": 42, "oxygens_on_one_Si": 12, "O_O_bonds": 0}, "structure_from_the_learned_potentials": {"cell_angstrom": [10.5, 10.5, 29.0], "elements": "Si O O O O O O Si O Si O O Si O Si Si O O O O O O O Si O Si Si Si O Si O O Si O Si O O O Si Si O O O O O O Si Si O O O O O O Si Si O O O O O Si Si O O O O Si O Si O Si O Hf Hf O Hf Hf Hf O O Hf Hf O O Hf Hf O Hf O O O O O O O Hf O Hf Hf O O O Hf O O O O O O Hf O O Hf O O O Hf O O O Hf O O O Hf O Hf O O O O O O O Hf Hf O Hf Hf O O O O O O O Al O Al Lu O O O O Lu Al O O O Lu Lu Al O", "tags": "00010101010100010110011010101001110000010110100111100011001011001011111012222121222122121121212221111221221122111111122222211221112121211221211111111111111111111111", "positions_angstrom": [[4.192, 7.309, 6.339], [10.113, 2.678, 7.015], [5.676, 0.878, 5.217], [6.937, 6.219, 12.394], [7.445, 2.252, 6.723], [3.233, 10.065, 11.532], [2.158, 2.069, 6.494], [2.459, 0.822, 12.222], [2.629, 6.923, 6.112], [0.0, 0.936, 13.942], [1.363, 6.406, 8.44], [2.78, 7.763, 10.317], [7.486, 5.762, 8.674], [6.693, 7.176, 8.56], [5.198, 10.013, 6.036], [8.098, 0.384, 9.834], [8.448, 8.192, 6.473], [4.932, 5.894, 9.977], [7.82, 5.219, 10.136], [10.499, 6.681, 6.072], [5.989, 3.708, 5.349], [3.703, 3.545, 9.959], [0.193, 7.564, 10.726], [3.377, 1.341, 7.289], [9.119, 10.49, 13.868], [1.363, 6.176, 6.812], [9.478, 8.917, 16.83], [5.959, 2.256, 6.099], [7.951, 8.502, 16.567], [1.162, 3.162, 7.175], [6.44, 9.789, 7.057], [7.97, 3.595, 12.104], [1.488, 6.85, 9.973], [8.7, 10.434, 11.271], [8.837, 1.728, 7.32], [5.156, 6.067, 5.98], [8.263, 9.516, 8.876], [6.666, 4.734, 7.719], [5.213, 7.354, 9.177], [0.36, 6.456, 11.962], [4.788, 8.552, 5.433], [3.968, 4.975, 12.337], [5.151, 8.62, 10.19], [4.737, 2.256, 7.199], [6.798, 1.296, 10.381], [1.644, 3.34, 8.731], [6.424, 5.077, 6.125], [6.863, 2.42, 11.571], [1.084, 0.312, 12.897], [9.483, 5.699, 12.278], [9.961, 2.417, 13.704], [8.926, 6.031, 7.99], [8.643, 1.626, 8.927], [3.774, 10.405, 6.705], [4.538, 4.554, 10.91], [8.013, 5.24, 11.744], [4.245, 7.67, 7.937], [7.83, 5.786, 5.625], [4.412, 7.899, 12.527], [1.404, 4.589, 6.489], [5.888, 3.682, 14.555], [7.963, 10.393, 12.741], [8.938, 6.659, 6.479], [8.978, 0.225, 6.707], [4.067, 2.363, 16.269], [2.813, 1.052, 8.787], [1.442, 5.586, 11.047], [2.564, 2.441, 9.696], [1.995, 1.883, 11.081], [3.847, 8.636, 11.184], [2.643, 4.419, 14.615], [8.029, 9.513, 7.265], [9.64, 10.366, 17.606], [9.492, 1.444, 23.356], [4.244, 9.277, 22.255], [0.745, 7.838, 23.78], [5.993, 1.442, 23.357], [4.024, 2.993, 14.459], [9.492, 6.693, 23.355], [4.139, 5.628, 16.372], [2.494, 8.16, 21.963], [7.742, 9.28, 22.258], [2.493, 6.69, 23.352], [1.023, 5.92, 18.144], [0.74, 5.397, 23.722], [0.743, 4.026, 22.254], [6.161, 5.231, 19.606], [7.738, 5.4, 23.729], [1.268, 7.917, 18.77], [0.718, 9.741, 19.972], [7.744, 2.592, 23.782], [3.181, 6.936, 18.944], [5.993, 2.912, 21.967], [0.022, 8.72, 15.676], [7.744, 7.841, 23.783], [4.242, 7.838, 23.781], [7.741, 4.029, 22.257], [8.632, 2.363, 16.501], [0.254, 1.763, 17.044], [5.815, 0.083, 19.603], [7.752, 9.416, 20.008], [2.493, 2.91, 21.962], [4.241, 2.589, 23.781], [2.611, 0.208, 19.468], [7.738, 0.15, 23.731], [9.481, 0.19, 21.772], [5.692, 3.456, 11.324], [8.253, 4.826, 15.303], [0.745, 2.588, 23.78], [2.488, 0.186, 21.77], [2.423, 5.196, 19.662], [0.294, 5.94, 15.636], [8.967, 4.829, 17.932], [2.128, 5.091, 16.461], [1.751, 1.46, 18.274], [9.761, 2.106, 18.98], [7.732, 4.061, 20.114], [0.743, 9.276, 22.254], [9.492, 8.164, 21.967], [5.988, 0.189, 21.771], [0.74, 0.147, 23.724], [4.243, 4.027, 22.254], [2.489, 5.436, 21.769], [7.421, 1.271, 19.221], [4.338, 4.468, 20.156], [5.993, 6.69, 23.356], [5.987, 5.439, 21.769], [7.397, 8.014, 18.441], [4.403, 1.443, 19.026], [4.195, 9.57, 20.231], [4.243, 0.147, 23.726], [2.916, 4.01, 18.094], [5.994, 8.163, 21.967], [5.769, 9.189, 18.156], [9.48, 5.44, 21.77], [7.995, 2.966, 18.288], [9.749, 5.689, 19.672], [9.492, 2.914, 21.967], [2.493, 1.44, 23.354], [9.335, 0.302, 19.625], [4.242, 5.396, 23.725], [6.002, 3.73, 18.036], [7.823, 6.595, 19.821], [0.653, 4.265, 20.177], [0.712, 6.964, 20.371], [2.608, 9.282, 18.06], [0.688, 0.836, 15.397], [0.867, 7.416, 14.973], [1.138, 7.068, 13.263], [4.297, 2.882, 17.912], [4.177, 7.715, 17.256], [7.018, 9.135, 12.941], [2.487, 7.298, 15.689], [5.579, 7.012, 14.653], [0.567, 3.644, 16.517], [6.219, 5.373, 15.868], [9.69, 4.79, 16.291], [9.721, 7.926, 18.195], [6.058, 6.54, 17.956], [7.094, 1.378, 12.879], [3.576, 6.338, 13.894], [8.064, 2.92, 14.409], [6.164, 7.634, 13.096], [3.476, 1.532, 13.248]]}, "structure_after_r2SCAN": {"cell_angstrom": [10.5, 10.5, 29.0], "elements": "Si O O O O O O Si O Si O O Si O Si Si O O O O O O O Si O Si Si Si O Si O O Si O Si O O O Si Si O O O O O O Si Si O O O O O O Si Si O O O O O Si Si O O O O Si O Si O Si O Hf Hf O Hf Hf Hf O O Hf Hf O O Hf Hf O Hf O O O O O O O Hf O Hf Hf O O O Hf O O O O O O Hf O O Hf O O O Hf O O O Hf O O O Hf O Hf O O O O O O O Hf Hf O Hf Hf O O O O O O O Al O Al Lu O O O O Lu Al O O O Lu Lu Al O", "tags": "00010101010100010110011010101001110000010110100111100011001011001011111012222121222122121121212221111221221122111111122222211221112121211221211111111111111111111111", "positions_angstrom": [[4.192, 7.309, 6.339], [10.113, 2.678, 7.015], [5.676, 0.878, 5.217], [6.884, 6.15, 12.386], [7.445, 2.252, 6.723], [3.145, 10.022, 11.494], [2.158, 2.069, 6.494], [2.333, 0.752, 12.176], [2.629, 6.923, 6.112], [-0.128, 0.796, 13.926], [1.363, 6.406, 8.44], [2.719, 7.735, 10.303], [7.486, 5.762, 8.674], [6.693, 7.176, 8.56], [5.198, 10.013, 6.036], [8.073, 0.379, 9.812], [8.448, 8.192, 6.473], [4.898, 5.887, 9.975], [7.805, 5.181, 10.126], [10.499, 6.681, 6.072], [5.989, 3.708, 5.349], [3.643, 3.516, 10.008], [0.134, 7.492, 10.734], [3.377, 1.341, 7.289], [8.976, 10.377, 13.833], [1.363, 6.176, 6.812], [9.209, 8.673, 16.767], [5.959, 2.256, 6.099], [7.681, 8.248, 16.511], [1.162, 3.162, 7.175], [6.44, 9.789, 7.057], [7.923, 3.518, 12.089], [1.442, 6.813, 9.976], [8.628, 10.398, 11.257], [8.837, 1.728, 7.32], [5.156, 6.067, 5.98], [8.263, 9.516, 8.876], [6.666, 4.734, 7.719], [5.213, 7.354, 9.177], [0.306, 6.358, 11.941], [4.788, 8.552, 5.433], [3.952, 4.912, 12.354], [5.109, 8.603, 10.207], [4.737, 2.256, 7.199], [6.754, 1.271, 10.318], [1.644, 3.34, 8.731], [6.424, 5.077, 6.125], [6.805, 2.377, 11.521], [0.97, 0.225, 12.863], [9.436, 5.607, 12.272], [9.852, 2.289, 13.74], [8.926, 6.031, 7.99], [8.643, 1.626, 8.927], [3.774, 10.405, 6.705], [4.506, 4.542, 10.903], [7.961, 5.167, 11.737], [4.245, 7.67, 7.937], [7.83, 5.786, 5.625], [4.297, 7.83, 12.512], [1.404, 4.589, 6.489], [5.748, 3.521, 14.531], [7.838, 10.305, 12.69], [8.938, 6.659, 6.479], [8.978, 0.225, 6.707], [3.837, 2.159, 16.181], [2.813, 1.052, 8.787], [1.412, 5.528, 11.027], [2.518, 2.415, 9.706], [1.874, 1.825, 11.046], [3.78, 8.597, 11.171], [2.434, 4.272, 14.518], [8.029, 9.513, 7.265], [9.38, 10.114, 17.553], [9.224, 1.168, 23.298], [3.976, 9.002, 22.197], [0.477, 7.562, 23.721], [5.725, 1.166, 23.298], [3.87, 2.894, 14.41], [9.224, 6.418, 23.297], [3.95, 5.424, 16.234], [2.226, 7.885, 21.904], [7.474, 9.004, 22.2], [2.226, 6.414, 23.294], [0.752, 5.651, 18.082], [0.472, 5.122, 23.664], [0.475, 3.751, 22.195], [5.896, 4.959, 19.549], [7.47, 5.124, 23.67], [1.002, 7.64, 18.704], [0.456, 9.464, 19.92], [7.476, 2.316, 23.724], [2.909, 6.657, 18.872], [5.725, 2.637, 21.909], [-0.264, 8.495, 15.596], [7.476, 7.566, 23.725], [3.974, 7.563, 23.723], [7.474, 3.754, 22.198], [8.394, 2.107, 16.458], [0.01, 1.545, 17.007], [5.545, -0.172, 19.544], [7.487, 9.151, 19.953], [2.225, 2.634, 21.903], [3.973, 2.313, 23.723], [2.338, -0.056, 19.413], [7.47, -0.125, 23.673], [9.213, -0.085, 21.713], [5.679, 3.448, 11.252], [8.093, 4.654, 15.28], [0.478, 2.313, 23.722], [2.221, -0.09, 21.712], [2.157, 4.922, 19.598], [0.106, 5.734, 15.565], [8.706, 4.57, 17.888], [1.925, 4.874, 16.377], [1.473, 1.228, 18.271], [9.486, 1.853, 18.944], [7.474, 3.799, 20.059], [0.476, 9.001, 22.196], [9.224, 7.889, 21.909], [5.72, -0.086, 21.713], [0.472, -0.128, 23.665], [3.975, 3.752, 22.196], [2.222, 5.16, 21.711], [7.156, 1.006, 19.163], [4.072, 4.196, 20.107], [5.725, 6.415, 23.297], [5.719, 5.163, 21.711], [7.147, 7.759, 18.397], [4.14, 1.178, 18.938], [3.932, 9.309, 20.176], [3.976, -0.128, 23.668], [2.698, 3.786, 18.007], [5.726, 7.888, 21.909], [5.518, 8.935, 18.105], [9.213, 5.164, 21.712], [7.731, 2.702, 18.237], [9.48, 5.416, 19.63], [9.225, 2.639, 21.909], [2.225, 1.165, 23.296], [9.072, 0.049, 19.57], [3.975, 5.121, 23.667], [5.744, 3.465, 18.007], [7.561, 6.332, 19.776], [0.391, 3.99, 20.115], [0.446, 6.693, 20.308], [2.343, 9.026, 18.013], [0.526, 0.604, 15.39], [0.669, 7.23, 14.952], [1.081, 6.94, 13.259], [4.055, 2.633, 17.834], [3.931, 7.507, 17.227], [6.88, 9.055, 12.884], [2.256, 7.112, 15.723], [5.429, 6.891, 14.604], [0.346, 3.427, 16.489], [6.062, 5.245, 15.793], [9.51, 4.616, 16.287], [9.46, 7.662, 18.113], [5.801, 6.288, 17.922], [6.973, 1.297, 12.813], [3.397, 6.247, 13.871], [7.914, 2.749, 14.396], [6.04, 7.538, 13.071], [3.36, 1.452, 13.194]]}, "run_times": ["melt and quench of 2 cells with the learned potential PET-MAD, 64 runs (164 atoms): 1,995 to 9,779 s each on 4 vCPUs (AMD EPYC, Intel Xeon).", "r²SCAN relaxation, 128 runs (164 atoms): 112 to 1,323 s each on 16 vCPUs (AMD EPYC, Intel Xeon).", "HSE06 single point, 4 runs (164 atoms): 465 to 847 s each on 16 vCPUs (AMD EPYC, Intel Xeon)."]}